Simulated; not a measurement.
{"formula": "RbGdMo2O8", "space_group": "P-3m1", "property": "effective masses", "method": {"name": "r²SCAN without spin–orbit coupling or phonons, as the bare bands' conductivity masses, averaged over each edge's carriers at 300 K", "program": "The DFT code and BoltzTraP2 26.3.1", "known_error": "We have no test on magnets or on bands as narrow as its holes', whose masses depend strongly on the functional, and whose real carriers often hop as small polarons."}, "notes": ["A carrier's mass is the harmonic mean over directions.", "The distance to the next band is the least at one k-point, among the states within 0.1 eV of the edge.", "A density-of-states mass is that of one band with both spins which would hold as many carriers.", "Spin–orbit coupling on its heavy atoms can change the masses markedly.", "The moments are held in their order, which a real crystal may have lost at 300 K. Another order, even of nearly the same energy, can halve or double a heavy mass.", "The remaining notes are on the crystal's structure and ground state.", "In a wide-gap oxide of Ti, V, Nb, Ta, Mo or W, the gap in r²SCAN is typically 0 to 15% below the measured edge of absorption, by our tests.", "r²SCAN can choose the wrong magnetic order, or give one to a crystal that really has none."], "caution": "The crystal's structure or ground state is in some doubt; see the notes after the results.", "structure": {"cell": {"a": 6.009, "c": 7.753}, "sites": [["Rb", "1a", 0, 0, 0], ["Gd", "1b", 0, 0, 0.5], ["Mo", "2d", "1/3", "2/3", 0.2418], ["O", "2d", "1/3", "2/3", 0.0198], ["O", "6i", 0.1714, 0.8286, 0.3163]], "relaxed_in": "r²SCAN", "starting_structure": "a calculated one from the Open Quantum Materials Database"}, "values": {"electron_mass_mₑ": 1.5, "electron_masses_by_direction_mₑ": {"in the ab plane": 1.1, "along c": 6.5}, "electron_density_of_states_mass_mₑ": 1.7, "effective_density_of_conduction_states_at_300_K_per_cm3": 5.6e+19, "conduction_bottom_at": "Γ", "distance_to_the_next_conduction_band_of_its_spin_eV": 0.0, "distance_to_the_conduction_bottom_of_the_other_spin_eV": 0.14, "hole_mass_mₑ": 5.8, "hole_masses_by_direction_mₑ": {"in the ab plane": 5.5, "along c": 6.8}, "hole_density_of_states_mass_mₑ": 13, "effective_density_of_valence_states_at_300_K_per_cm3": 1.2e+21, "valence_top_at": "M", "distance_to_the_next_valence_band_of_its_spin_eV": 0.0, "distance_to_the_valence_top_of_the_other_spin_eV": 0.0}, "ground_state": {"method": "r²SCAN", "program": "dft", "energy_above_hull_meV_per_atom": 38, "magnetic_order": "ferromagnetic", "kind_of_order_is_decided_in_this_method": false}, "notes_on_the_results": {"notes": ["Two bands of one spin meet at the conduction bottom, to within 5 meV.", "The remaining notes are on the crystal's structure and ground state.", "The crystal lies 38 meV per atom above another structure of this formula, one from the Materials Project in space group Pbcn.", "The magnetic order is undecided, since the lowest states are too close to rank with confidence.", "The gap depends on the order: in r²SCAN and on the same k-points, another state, with opposed spins and no net moment, has a gap that is 0.06 eV wider."]}, "run_times": {"this_property": ["r²SCAN single point with band energies, 5 runs (12 atoms, 144 k-points, spin-polarised): from 14 s (bands at 38 k-points) to 41 s (bands at 320 k-points) on 16 vCPUs, summing to 2.0 min.", "r²SCAN single point with band energies (12 atoms, 144 k-points, bands at 1 k-point, spin-polarised): 23 s on 4 vCPUs (Intel Xeon).", "BoltzTraP2, band interpolation and Boltzmann transport (12 atoms, 20 bands, 488 irreducible k-points): 13 s on 4 vCPUs (AMD EPYC).", "Together these used 34 vCPU-minutes."]}}